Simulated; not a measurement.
{"formula": "Na4SnO4", "space_group": "P-1", "property": "surface energy and band edges", "of": {"face": "(0 1 1)", "termination": "Na, with NaO at 0.31 Å beneath it as cut"}, "method": {"name": "r²SCAN on a slab, with HSE06 for the band edges that are marked so", "program": "dft", "known_error": "In our tests on ten faces, ionisation energies were on average 0.4 eV off in HSE06 and 0.8 in r²SCAN, and up to 1.1 and 1.7 too low (MgO), and seven faces' affinities 0.3 and 0.4 eV off on average, and up to 0.9 and 1.2; the surface energy is untested."}, "notes": ["The cut breaks 17.3 Na–O (2.30 to 2.57 Å) bonds per nm², for the two new faces together.", "The slab is bare and stoichiometric. A learned potential (PET-OMat) chose its cut and starting positions, from which r²SCAN relaxed it, with its middle held. A reconstruction may have been missed.", "The values leave out spin–orbit coupling.", "The remaining notes are on the crystal's structure and ground state.", "The gap in r²SCAN is typically 20 to 30% too narrow, by our tests."], "values": {"surface_energy_J_per_m2": 0.52, "ionisation_energy_eV": 4.82, "electron_affinity_eV": 2.07, "ionisation_energy_hse06_eV": 5.54, "electron_affinity_hse06_eV": 1.77, "gap_at_face_eV": 2.75, "tensile_surface_stress_averaged_over_directions_N_per_m": 0.1, "outer_atoms_move_out_from_slab_middle_A": {"Na": -0.06}}, "structure": {"cell": {"a": 5.859, "b": 5.871, "c": 8.818, "alpha": 82.22, "beta": 71.16, "gamma": 68.53}, "sites": [["Na", "2i", 0.0195, 0.2644, 0.4359], ["Na", "2i", 0.112, 0.7205, 0.1956], ["Na", "2i", 0.255, 0.2433, 0.0076], ["Na", "2i", 0.4379, 0.2485, 0.596], ["Sn", "2i", 0.3405, 0.7212, 0.7648], ["O", "2i", 0.1244, 0.517, 0.8045], ["O", "2i", 0.2012, 0.986, 0.6201], ["O", "2i", 0.3221, 0.4797, 0.372], ["O", "2i", 0.3506, 0.8401, 0.9573]], "relaxed_in": "r²SCAN", "starting_structure": "a measured one from the Crystallography Open Database", "slab": {"atoms": 90, "thickness_A": 23.1, "surface_cell": {"a": 5.86, "b": 9.91, "gamma": 94.0}}}, "ground_state": {"method": "r²SCAN", "program": "dft", "energy_above_hull_meV_per_atom": 26, "magnetic_order": "none"}, "run_times": {"this_property": ["The learned potential PET-OMat, first guess at the structure, which DFT may not use (18 atoms): 10 s on 4 vCPUs (AMD EPYC).", "The learned potential PET-OMat, screening and relaxations of candidate slabs, 3 runs (at most 128 atoms): from 70 s (1 face) to 10 min (19 faces) on 16 vCPUs, summing to 15 min.", "r²SCAN relaxation in a fixed cell (54 atoms, 6 k-points, cell with vacuum, 4 steps): 3 s on one H100 GPU.", "r²SCAN single point, 2 runs: 24 s (18 atoms, 72 k-points) and 52 s (54 atoms, 12 k-points, cell with vacuum) on 4 vCPUs (Intel Xeon).", "r²SCAN relaxation in a fixed cell, 5 runs (cell with vacuum): from 23 s (54 atoms, 6 k-points, 4 steps) to 4.1 min (198 atoms, 2 k-points, 8 steps) on 16 vCPUs (Intel Xeon), summing to 9.5 min.", "r²SCAN single point, 9 runs: from 13 s (18 atoms, 90 k-points) to 4.0 min (198 atoms, 6 k-points, cell with vacuum) on 16 vCPUs (Intel Xeon), summing to 11 min.", "r²SCAN single point (18 atoms, 60 k-points): 30 s on 4 vCPUs (Intel Xeon).", "r²SCAN single point with band energies, 3 runs (cell with vacuum): from 86 s (54 atoms, 12 k-points, bands at 29 k-points) to 10 min (198 atoms, 6 k-points, bands at 14 k-points) on 16 vCPUs (Intel Xeon), summing to 13 min.", "r²SCAN single point with band energies, 2 runs (18 atoms, bands at 1 k-point): 13 s (32 k-points) and 15 s (40 k-points) on 4 vCPUs (Intel Xeon).", "HSE06 single point with band energies (18 atoms, 40 k-points, bands at 3 k-points): 47 s on 16 vCPUs (Intel Xeon).", "HSE06 single point, 3 runs (cell with vacuum): from 72 s (36 atoms, 6 k-points) to 5.2 min (126 atoms, 2 k-points) on 16 vCPUs (Intel Xeon), summing to 8.8 min.", "Together these used 15 vCPU-hours and 3 s of an H100.", "These runs were for 3 cuts of its faces together."]}}